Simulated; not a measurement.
{"step": "H in the O vacancy → the vacancy + H on a nearby anion, in a cell of charge +1", "site": "a vacancy of O", "place": "3.3 Å into the amorphous InGaZnO₄ from interface 1, amorphous InGaZnO₄ under amorphous SiO₂", "stack": "amorphous SiO₂ on amorphous InGaZnO₄", "series": ["the reactions of one O vacancy (at O178, a vacancy of O) in a stack of amorphous SiO₂ on amorphous InGaZnO₄, by the reagent", "the step H in the O vacancy → the vacancy + H on a nearby anion, in a cell of charge +1, at the O vacancy of amorphous InGaZnO₄ in a stack of amorphous SiO₂ on amorphous InGaZnO₄, by its depth at interface 1, amorphous InGaZnO₄ under amorphous SiO₂"], "model": "The clean cell has 245 atoms and is 11.0 × 11.0 Å in the plane. It repeats 14 Å of amorphous InGaZnO₄ and 12 Å of amorphous SiO₂, with no vacuum. The periodic stack has 14 Å of amorphous InGaZnO₄ and 12 Å of amorphous SiO₂, with two abrupt interfaces and no hydrogen. Both glasses were melted and quenched together, with walls to keep their cations from mixing, on the learned potential NEP89, and then annealed on the learned potential PET-MAD, while a restraint kept the layers from polarising along the normal. This one was chosen from 8 that r²SCAN relaxed, by their energies, gaps, built-in fields and odd coordinations. r²SCAN aged it by keeping whichever of 644 local disturbances lowered it, and relaxed its atoms and its period at a fixed area. The disorder of so small a cell leaves a built-in field of about 0.6 V/nm in the amorphous SiO₂, in r²SCAN. It is one model of many possible local structures.", "method": "Plane-wave PAW DFT in our DFT code, with waves that fade out about a cutoff of 510 eV and end at 561, the one k-point (¼, ¼, ¼) and 0.01 eV of Gaussian smearing. A model of springs sketched routes for this step, with its possible partners and the sides from which they meet. A learned potential followed those, and proposed 4 routes. The meta-GGA r²SCAN took a single point at each one's top, and relaxed the ends of each, with all atoms free in a fixed lattice. It ran a climbing-image nudged elastic band of five inner images on 3 of them, and the one with about the lowest top is given, with a preference for the named bonds and for low ends. The screened hybrid HSE06 then relaxed that route's ends and band again. The values in the double range-separated hybrid HISS are single points on HSE06's structures. A charge's periodic images are removed by this study's own solution of Komsa and Pasquarello's model for layered dielectrics. A band edge is the bulk's in the same functional, lined up by the potential in its layer. Every functional's start, top and end were solved with a search for lower electronic states. This is one step at one site of one model, and another mechanism can be lower. The energies have no vibrations, tunnelling or temperature.", "known_errors": "Against 10 measured activation energies of H₂'s reaction with dangling bonds and of the H's loss, with zero-point terms, HSE06 was 0.35 eV off on average (16% of their size). That missed our marks, but beat predicting no change between like cases. The others' mean misses were: HISS 0.36 eV (17%), r²SCAN 0.39 eV (18%). At the Si and Ge of a channel, its barriers counted from H₂ in the gas were on average 0.33 eV too low (21%), and its energies to free an H atom 0.48 eV too high (18%). Some of the measured barriers count from H₂ dissolved in the oxide, which could move that first error by 0.1 eV (6%) either way. Those are all in Si, SiGe, SiC or SiO₂, and no other material's, passivant's or step's energy was checked. In 162 cases drawn at random, a wider search from another seed found a top over 0.1 eV lower in r²SCAN for 11, by up to 1.05 eV (65% of its barrier). In 124 cases, VASP's r²SCAN barrier on the same structures differed by 0.01 eV on average (0.9%).", "notes": ["In r²SCAN another route's start, with the reactants placed otherwise, lies 0.41 eV under this one's, so the barrier from there is that much higher.", "The two paths differ in whether Ga11–Zn41 changes, so some of the functionals' spread may come from that."], "conventions": "The reaction energy is the end's less the start's. Each is this route's own local minimum, with the reactants or the products side by side, and their lowest form can lie well under it. Atoms keep their numbers in the clean stack, but for added ones and the site's own H, which follow those, and z runs across the layers. Each near atom is given in one periodic image, so a bond may cross the cell's edge. An IAO charge is an atom's charge in our DFT code's intrinsic atomic orbitals. This thin cell's gap is wider than the bulk's, so it can hold a carrier on atoms that it would leave in a thick layer.", "bonds_in_HSE06": {"broken": ["Ga11–H246", "Zn41–O196", "Zn49–H246", "Zn54–O61"], "formed": ["In24–Zn41", "Zn54–O108", "O61–H246"]}, "barrier_eV": {"HSE06": 1.25, "HISS": 1.5, "r²SCAN": 1.16}, "reverse_barrier_eV": {"HSE06": 1.5, "HISS": 1.52, "r²SCAN": 1.35}, "reaction_energy_eV": {"HSE06": -0.25, "HISS": -0.02, "r²SCAN": -0.19}, "agreement_of_the_functionals": {"spread_of_the_barrier": "0.34 eV, or 27% of HSE06's barrier", "all_give_the_reaction_energy_one_sign": true}, "paths": {"HSE06": {"distance_along_it_angstrom": [0.0, 1.33, 2.72, 3.95, 5.17, 6.69, 8.06], "uncorrected_energy_eV": [0.0, 0.29, 0.53, 1.24, 0.93, 0.24, -0.25], "lengths_angstrom": {"Ga11–H246": [1.8, 2.12, 2.46, 2.31, 2.26, 2.31, 2.33], "In24–Zn41": [4.02, 3.98, 3.96, 3.92, 3.86, 3.49, 2.93], "Zn41–O196": [2.17, 2.13, 2.12, 2.12, 2.18, 2.48, 3.45], "Zn49–H246": [1.76, 1.61, 1.58, 1.84, 2.35, 3.43, 4.03], "Zn54–O61": [2.1, 2.09, 2.8, 2.88, 3.13, 3.17, 3.09], "Zn54–O108": [2.99, 2.9, 2.14, 2.11, 2.05, 2.06, 2.11], "O61–H246": [2.64, 2.5, 2.34, 1.29, 0.97, 0.97, 1.0]}}, "r²SCAN": {"distance_along_it_angstrom": [0.0, 1.55, 2.66, 4.02, 5.44, 7.1, 8.53], "uncorrected_energy_eV": [0.0, 0.35, 0.5, 1.16, 0.7, 0.06, -0.19], "lengths_angstrom": {"Ga11–Zn41": [4.06, 4.26, 4.36, 4.27, 4.14, 3.84, 2.82], "Ga11–H246": [1.78, 2.18, 2.48, 2.33, 2.33, 2.37, 2.33], "In24–Zn41": [4.01, 3.95, 3.94, 3.89, 3.83, 3.75, 2.89], "Zn41–O196": [2.17, 2.16, 2.13, 2.14, 2.16, 2.21, 3.47], "Zn49–H246": [1.78, 1.57, 1.57, 1.82, 2.84, 3.85, 4.03], "Zn54–O61": [2.12, 2.12, 2.65, 2.87, 3.26, 3.12, 3.06], "Zn54–O108": [2.93, 2.82, 2.28, 2.11, 2.03, 2.12, 2.12], "O61–H246": [2.62, 2.48, 2.36, 1.31, 0.96, 1.01, 1.0]}}}, "hydrogen's_vibrations_in_r²SCAN": {"moving_atoms_with_all_others_held": ["H246"], "harmonic_modes_per_cm": {"start": [803, 857, 1352], "top": ["1147i", 878, 1157], "end": [936, 1299, 2835]}, "zero_point_energy_to_add_eV": {"barrier": {"H": -0.061, "D": -0.043}, "reverse_barrier": {"H": -0.188, "D": -0.133}, "reaction_energy": {"H": 0.128, "D": 0.09}}}, "rates": {"about": "Estimates as (kT/h) exp(−barrier/kT), with any zero-point term above, and with no entropy or tunnelling. They are for atoms that already lie as at that end, so the supply of a reactant isn't in them. A barrier under 0.15 eV has none, nor has a path with no top between its ends, or an end that is held or that lies over a dip. The isotope ratio is from the harmonic partition functions of the modes above. An error of 0.1 eV is a factor of 18 at 125 °C, and of 6 at 400 °C.", "forward at 125 °C": {"log10_per_second": {"HSE06": -2.1, "HISS": -5.3, "r²SCAN": -1.0}, "spread_in_decades": 4.3, "rate_over_that_with_D_for_every_moving_H": 1.8}, "forward at 400 °C": {"log10_per_second": {"HSE06": 4.2, "HISS": 2.4, "r²SCAN": 4.9}, "spread_in_decades": 2.5, "rate_over_that_with_D_for_every_moving_H": 1.6}, "reverse at 125 °C": {"log10_per_second": {"HSE06": -3.7, "HISS": -3.9, "r²SCAN": -1.8}, "spread_in_decades": 2.1, "rate_over_that_with_D_for_every_moving_H": 4.9}, "reverse at 400 °C": {"log10_per_second": {"HSE06": 3.3, "HISS": 3.2, "r²SCAN": 4.4}, "spread_in_decades": 1.2, "rate_over_that_with_D_for_every_moving_H": 2.5}}, "electrons_in_HSE06": {"gap of amorphous InGaZnO₄, eV": 2.62, "start": {"iao_charges": {"H246": -0.35, "Ga11": 0.96, "Zn41": 1.51, "Zn49": 1.5, "In24": 1.21, "O61": -0.92}}, "top": {"iao_charges": {"H246": -0.08, "Ga11": 1.11, "Zn41": 1.51, "Zn49": 1.26, "In24": 1.19, "O61": -0.81}, "localised orbitals over the valence edge of amorphous InGaZnO₄": [{"eV": 1.53, "spin": "both", "filling": 1.0, "largest_shares": {"H246": 0.2, "O61": 0.16, "Zn49": 0.14, "Zn54": 0.11}}]}, "end": {"iao_charges": {"H246": 0.38, "Ga11": 0.71, "Zn41": 1.37, "Zn49": 1.48, "In24": 0.88, "O61": -0.73}, "localised orbitals over the valence edge of amorphous InGaZnO₄": [{"eV": 1.24, "spin": "both", "filling": 1.0, "largest_shares": {"Zn41": 0.19, "Ga11": 0.13, "O205": 0.11, "In24": 0.1}}, {"eV": 4.24, "spin": "both", "filling": 0.0, "largest_shares": {"In24": 0.14, "Zn49": 0.11, "Ga11": 0.07, "Zn41": 0.05}}]}}, "ends_in_HSE06": {"start": [{"atom": "H246", "bonds_angstrom": {"Zn49": 1.763, "Ga11": 1.802}, "bond_angles_degrees": [117.6]}, {"atom": "Ga11", "bonds_angstrom": {"H246": 1.802, "O61": 1.848, "O65": 1.936, "O176": 1.963, "O205": 1.987}}, {"atom": "Zn41", "bonds_angstrom": {"O226": 1.898, "O223": 1.926, "O85": 1.93, "O196": 2.171}, "bond_angles_degrees": [86.8, 96.0, 101.8, 111.6, 125.1, 128.2]}, {"atom": "Zn49", "bonds_angstrom": {"H246": 1.763, "O203": 1.931, "O226": 2.026, "O100": 2.13}, "bond_angles_degrees": [78.3, 79.8, 102.6, 112.5, 127.0, 138.8]}, {"atom": "In24", "bonds_angstrom": {"O114": 2.083, "O208": 2.118, "O209": 2.124, "O205": 2.126, "O108": 2.138}}, {"atom": "O61", "bonds_angstrom": {"Ga14": 1.829, "Ga11": 1.848, "Zn54": 2.102}, "bond_angles_degrees": [100.3, 124.1, 135.3]}], "end": [{"atom": "H246", "bonds_angstrom": {"O61": 0.998}}, {"atom": "Ga11", "bonds_angstrom": {"O61": 1.922, "O65": 1.931, "O176": 1.971, "O205": 2.016}, "bond_angles_degrees": [83.9, 86.7, 100.4, 100.9, 105.1, 166.8]}, {"atom": "Zn41", "bonds_angstrom": {"O226": 1.978, "O85": 2.016, "O223": 2.038, "In24": 2.929}, "bond_angles_degrees": [75.0, 90.1, 106.4, 111.3, 112.0, 142.2]}, {"atom": "Zn49", "bonds_angstrom": {"O203": 1.879, "O226": 1.966, "O100": 2.028}, "bond_angles_degrees": [81.7, 125.1, 137.2]}, {"atom": "In24", "bonds_angstrom": {"O114": 2.141, "O208": 2.165, "O209": 2.166, "O205": 2.189, "O108": 2.358, "Zn41": 2.929}}, {"atom": "O61", "bonds_angstrom": {"H246": 0.998, "Ga14": 1.882, "Ga11": 1.922}, "bond_angles_degrees": [101.3, 108.9, 139.3]}]}, "near_atoms_in_HSE06_angstrom": {"start": {"H246": [-1.88, -0.49, 0.78], "O61": [0.58, 0.44, 0.6], "Zn49": [-0.96, -1.79, 0.03], "Zn54": [-0.07, 0.76, -1.38], "Ga11": [-0.96, 0.87, 1.52], "O205": [-1.61, 1.67, -0.18], "O203": [0.82, -2.53, 0.1], "Ga14": [2.18, 0.05, 1.39], "O224": [0.76, -0.94, -2.12], "O72": [3.13, -0.92, 0.08], "O176": [-1.24, -0.12, 3.19], "O100": [-1.82, -1.92, -1.91], "O128": [1.02, 3.31, -0.16], "O123": [1.82, -1.18, 2.73], "O108": [-2.89, 0.56, -2.36], "O226": [-2.7, -2.76, 0.41], "Ga16": [1.69, 3.05, -1.88], "O65": [-1.02, 2.67, 2.22], "In32": [-1.07, 3.71, -0.07], "In24": [-3.67, 1.26, -0.5], "O130": [3.22, 1.47, 1.87], "Zn41": [-3.81, -2.05, 1.78], "In37": [2.54, 3.92, 1.12], "Si147": [-2.69, -0.23, 4.02], "O66": [-3.59, 1.03, 3.5], "O223": [-3.35, -1.68, 3.61], "O85": [-5.29, -0.84, 1.49], "O196": [-4.49, -4.08, 2.12]}, "top, those over 0.1 Å from the start": {"H246": [0.0, 0.0, 0.0], "O61": [0.61, 0.65, 0.93], "Zn49": [-0.88, -1.57, -0.35], "Zn54": [-0.73, 0.68, -1.61], "Ga11": [-0.9, 1.18, 1.76], "O205": [-1.83, 1.67, 0.17], "Ga14": [2.28, 0.11, 1.44], "O224": [0.99, -1.22, -2.53], "O176": [-1.32, -0.06, 3.1], "O100": [-1.81, -2.08, -2.09], "O123": [1.92, -1.14, 2.75], "O108": [-2.7, 0.51, -2.35], "O226": [-2.63, -2.53, 0.36], "Ga16": [1.63, 2.85, -1.81], "O65": [-1.0, 2.97, 2.3], "In24": [-3.8, 1.3, -0.43], "O130": [3.26, 1.58, 1.91], "Si147": [-2.74, -0.13, 4.0], "O66": [-3.59, 1.17, 3.49], "O223": [-3.41, -1.57, 3.6], "O196": [-4.48, -3.96, 2.09]}, "end, those over 0.1 Å from the start": {"H246": [0.82, 1.56, 0.5], "O61": [0.66, 0.68, 0.93], "Zn49": [-0.9, -2.03, -0.15], "Zn54": [-0.59, 0.76, -1.89], "Ga11": [-1.15, 0.89, 1.55], "O205": [-1.46, 1.68, -0.27], "Ga14": [2.3, -0.01, 1.54], "O224": [0.67, -0.91, -2.08], "O128": [1.02, 3.11, -0.12], "O108": [-2.62, 0.57, -2.42], "O226": [-2.67, -2.66, 0.42], "In24": [-3.58, 1.13, -0.34], "Zn41": [-3.22, -1.11, 1.52], "O223": [-3.35, -1.61, 3.49], "O196": [-4.52, -4.24, 2.13]}}, "other_routes_in_r²SCAN": ["Its top lies 0.01 eV over the given one's.", "Its top lies 0.14 eV over the given one's."], "run_times": ["r²SCAN relaxation in our DFT code (245 atoms): 102 s on 16 vCPUs (AMD EPYC).", "r²SCAN single point with a search for lower states in our DFT code, 4 runs (245 atoms): 126 to 162 s each on 16 vCPUs (AMD EPYC).", "sketches of the reaction's routes from a model of springs: 3 s on 2 vCPUs (AMD EPYC).", "searches for saddles and their ends with a learned potential, and not DFT (245 atoms): 76 s on one shared H100.", "r²SCAN single point in our DFT code, 4 runs (245 atoms): 35 to 51 s each on 16 vCPUs (AMD EPYC).", "r²SCAN relaxation of a reaction's end in our DFT code, 8 runs (245 atoms): 107 to 208 s each on 16 vCPUs (AMD EPYC, Intel Xeon).", "r²SCAN elastic band in our DFT code, 3 runs (245 atoms): 637 to 1,649 s each on 16 vCPUs (AMD EPYC).", "HSE06 relaxation in our DFT code (245 atoms): 22 s on one H200.", "HSE06 single point with a search for lower states in our DFT code, 4 runs (245 atoms): 36 to 39 s each on one H200.", "HSE06 relaxation of a reaction's end in our DFT code, 2 runs (245 atoms): 19 to 24 s each on one H200.", "HSE06 elastic band in our DFT code (245 atoms): 145 s on one H100.", "HISS single point with a search for lower states in our DFT code, 3 runs (245 atoms): 59 to 65 s each on one H200.", "HISS single point with a search for lower states in our DFT code (245 atoms): 56 s on one H100.", "r²SCAN displacements of hydrogen in our DFT code, 3 runs (245 atoms): 141 to 216 s each on 16 vCPUs (AMD EPYC)."]}